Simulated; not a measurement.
{"formula": "Ag3AsS4", "space_group": "P-43n", "property": "electronic permittivity and Born charges", "method": {"name": "HSE06 perturbation theory, with the ions held, on the structure from r²SCAN", "program": "dft", "known_error": "In our tests of HSE06 on 19 crystals without moments, the electronic permittivity was typically 2% from the measured one, and at worst 35% too low."}, "notes": ["The indices and the reflectance, at normal incidence, hold well below the gap and above the vibrations, and the polarisability is by Clausius and Mossotti's relation.", "Tensors have x along a and y in the plane of a and b, and a Born tensor is that of the atom at its site's listed position, with a row for each direction of the field.", "The structure's stability wasn't tested in HSE06.", "The remaining notes are on the crystal's structure and ground state.", "r²SCAN puts Cu's and Ag's filled d levels too high, so such a compound's gap is typically 0.6 to 1.1 eV too narrow, and can close."], "caution": "Some of these results are doubtful; see the notes after them.", "structure": {"cell": {"a": 7.022}, "sites": [["Ag", "6c", 0.25, 0.5, 0], ["As", "2a", 0, 0, 0], ["S", "8e", 0.18, 0.18, 0.18]], "relaxed_in": "r²SCAN", "starting_structure": "a calculated one from the Open Quantum Materials Database"}, "values": {"electronic_permittivity": 6.47, "refractive_index": 2.54, "principal_refractive_indices": [2.544, 2.544, 2.544], "birefringence": 0.0, "reflectance_below_the_gap": 0.19, "electronic_polarisability_Å3_per_formula_unit": 26.7, "electronic_permittivity_tensor": [[6.47, 0, 0], [0, 6.47, 0], [0, 0, 6.47]], "born_charges_e": [{"site": "Ag", "mean": 1.2, "tensor": [[0.68, 0, 0], [0, 1.45, 0.06], [0, -0.06, 1.45]]}, {"site": "As", "mean": 2.86}, {"site": "S", "mean": -1.61, "tensor": [[-1.61, -0.48, -0.22], [-0.22, -1.61, -0.48], [-0.48, -0.22, -1.61]]}]}, "ground_state": {"method": "r²SCAN", "program": "dft", "energy_above_hull_meV_per_atom": 34, "magnetic_order": "none"}, "notes_on_the_results": {"notes": ["Where the gap without exact exchange is narrow or closed, as it is here, HSE06's electronic permittivity can be far off.", "The remaining notes are on the crystal's structure and ground state.", "The crystal lies 34 meV per atom above another structure of this formula, a measured one (COD 1509825) in space group Pmn2_1."]}, "run_times": {"this_property": ["HSE06 single point (16 atoms, 3×3×3 k-mesh): 27 s on 16 vCPUs (Intel Xeon).", "HSE06 DFPT permittivity and Born charges with their ground state (16 atoms, 3×3×3 k-mesh, 6×6×6 k-mesh for the field's response in a reduced basis, 2×2×2 k-mesh for the exact exchange in that response): 14 min on 32 vCPUs (Intel Xeon).", "Together these used 7.9 vCPU-hours."]}}